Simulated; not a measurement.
{"formula": "LaCuO2", "space_group": "R-3m", "property": "orbital make-up of the electronic states", "method": {"name": "r²SCAN, with Löwdin's projections of the states", "program": "our DFT code", "known_error": "In our tests on 61 crystals, our DFT code and VASP agreed within 0.05 eV on a centre and 1 point on a share nine times in ten, but another choice of orbitals often changes a share by 10 to 60% of itself, and typically moves a centre by 0.1 eV, or by 0.3 for an early metal's d and 0.7 for a metal's p."}, "notes": ["Our DFT code projects the states on free atoms' orbitals, made orthogonal by Löwdin's method, and our own script averages over energy, so counts and shares are approximate.", "A shell's centre is the mean energy of the middle 80% of its filled states, over all its element's atoms, and its marks are the means around their 10% and 90% points. Its count includes its share of the bonds, so a formally empty shell has one too.", "What a shell has below the lowest energy that is counted, as in the 2s bands of N, O and F, is left out, so its count can be short.", "Energies are from the valence-band top, and states are counted down to −12 eV. A shell may have gaps between its marks, so its centre is a mean and needn't be a level. Weight in a distant band can pull a mark far out, and the centre too.", "The shares of the highest filled and the lowest empty state are means over any states that are degenerate with them. Those within 0.3 eV can differ, since a flatter band nearby can outweigh that state.", "The rest of the states lies in shells that aren't named, such as most elements' outer s, or in no orbital, as between the atoms. Most metals' empty p shells aren't projected on, so their neighbours' counts and shares take in part of that weight.", "The d shell of La is wide enough to take in part of the neighbours' states, so its weight in the filled states can be too high.", "The f shell of La is empty in the free atom, so its count is mixed in from other states, and its weight in the filled states depends much on the projection.", "r²SCAN puts the empty f levels of La too low, so their share of the lowest empty states can be too high.", "The remaining notes are on the crystal's structure and ground state.", "r²SCAN binds monovalent Cu in oxides too weakly against divalent Cu and the metal, by about 0.1 eV for each Cu atom in our test against measurement. So it makes Cu₂O unstable against CuO and Cu, though the real one is stable.", "r²SCAN puts Cu's and Ag's filled d levels too high, so such a compound's gap is typically 0.8 to 1.5 eV too narrow, and can close."], "values": {"filled_shells": {"La 5d": {"electrons_per_atom": 1.2, "centre_eV": -3.13, "lower_mark_eV": -4.7, "upper_mark_eV": -0.6}, "La 4f": {"electrons_per_atom": 0.2, "centre_eV": -2.06, "lower_mark_eV": -3.8, "upper_mark_eV": -0.1}, "Cu 3d": {"electrons_per_atom": 9.5, "centre_eV": -1.04, "lower_mark_eV": -3.4, "upper_mark_eV": -0.2}, "O 2p": {"electrons_per_atom": 4.9, "centre_eV": -3.08, "lower_mark_eV": -4.6, "upper_mark_eV": -0.9}}, "shares_within_0.3_eV_of_the_valence_band_top_percent": {"Cu 3d": 64, "O 2p": 28, "La 5d": 2, "La 4f": 2, "the rest": 4}, "shares_within_0.3_eV_of_the_conduction_band_bottom_percent": {"La 5d": 52, "O 2p": 9, "La 4f": 4, "Cu 3d": 2, "the rest": 33}, "shares_of_the_highest_filled_state_percent": {"Cu 3d": 59, "O 2p": 35, "La 4f": 4, "the rest": 2}, "shares_of_the_lowest_empty_state_percent": {"La 5d": 59, "O 2p": 10, "the rest": 31}}, "structure": {"cell": {"a": 3.852, "c": 16.89}, "sites": [["La", "3a", 0, 0, 0], ["Cu", "3b", 0, 0, 0.5], ["O", "6c", 0, 0, 0.3937]], "relaxed_in": "r²SCAN", "starting_structure": "a measured one from the Crystallography Open Database"}, "ground_state": {"method": "r²SCAN", "program": "our DFT code", "energy_above_hull_meV_per_atom": 19, "magnetic_order": "none"}, "run_times": {"this_property": ["Our DFT code, r²SCAN single point with density of states (4 atoms, 8×8×8 k-mesh, 17×17×17 k-mesh for the density of states): 27 s on 4 vCPUs (AMD EPYC)."]}}